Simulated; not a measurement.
{"formula": "CaY2MgO", "space_group": "P4/mmm", "property": "electric field gradients and quadrupole couplings", "method": {"name": "r²SCAN", "program": "dft", "known_error": "In our tests on 74 crystals, 83 quadrupole couplings of various elements lay typically 10% from the measured ones, and within 25% four times in five, though small ones can be far off."}, "notes": ["The gradients are for atoms at rest. Vzz is the tensor's principal value of largest size. A coupling is the size of eQVzz/h, for the isotope's tabulated quadrupole moment Q (Stone, IAEA, INDC(NDS)-0833, 2021)."], "caution": "Some of these results are doubtful; see the notes after them.", "values": {"sites": {"Ca": {"Vzz_1e21_V_per_m2": 0.31, "asymmetry": 0.0, "isotope": "43Ca", "quadrupole_coupling_size_MHz": 0.311, "highest_NQR_line_MHz": 0.067}, "Y": {"Vzz_1e21_V_per_m2": -3.22, "asymmetry": 0.65}, "Mg": {"Vzz_1e21_V_per_m2": -0.24, "asymmetry": 0.0, "Vzz_axis": "along c", "isotope": "25Mg", "quadrupole_coupling_size_MHz": 1.17, "highest_NQR_line_MHz": 0.352}, "O": {"Vzz_1e21_V_per_m2": -0.21, "asymmetry": 0.0, "isotope": "17O", "quadrupole_coupling_size_MHz": 0.132, "highest_NQR_line_MHz": 0.04}}}, "structure": {"cell": {"a": 4.842, "c": 4.949}, "sites": [["Ca", "1a", 0, 0, 0], ["Y", "2e", 0, 0.5, 0.5], ["Mg", "1c", 0.5, 0.5, 0], ["O", "1b", 0, 0, 0.5]], "relaxed_in": "r²SCAN", "starting_structure": "a calculated one from the Alexandria database"}, "ground_state": {"method": "r²SCAN", "program": "dft", "energy_above_hull_meV_per_atom": 87, "magnetic_order": "none"}, "notes_on_the_results": {"notes": ["At Ca, Y and O, a coarser mesh of k-points may change the gradient by up to a quarter, or by 0.04 × 10²¹ V/m² where it is small."]}, "run_times": {"this_property": ["r²SCAN single point with electric field gradients, 2 runs (5 atoms): 12 s (1,568 k-points) and 23 s (3,380 k-points) on 4 vCPUs (AMD EPYC)."]}}